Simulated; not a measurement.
{"formula": "Sm2US5", "space_group": "Pnma", "property": "lattice thermal conductivity", "of": {"temperature_K": 600}, "method": {"name": "the phonons' Boltzmann equation with three-phonon, four-phonon and isotope scattering but none by spins, and wave-like tunnelling between branches, on forces from r²SCAN", "program": "Our DFT code, phono3py 4.13 and FourPhonon 1.3, with our own scripts for the force constants", "known_error": "In our test of r²SCAN near 300 K on 7 crystals with such strongly damped phonons, it was typically a factor of 1.4 from the measured value, and mostly too low. None of those was a metal or a magnet, or held hydrogen."}, "notes": ["The crystal is taken as perfectly ordered, and any mixing of its elements on one kind of site, as in a solid solution, would usually lower the conductivity, and greatly if their masses differ widely.", "The conductivity is a mean over directions, for the perfect lattice as it is at 0 K, whether or not that survives to this temperature.", "The force constants were fitted to the forces in 42 randomly displaced supercells, without the long-range forces of Born charges, for which the crystal's gap in r²SCAN is too narrow.", "The forces are those of the ferromagnetic state that was calculated, at 0 K. Heat that the spins carry is left out, and so is their scattering of phonons. That scattering would lower the lattice's part, above all where the spins are disordered. In our test at 300 K, MnF₂, MnO and MnTe, and NiO and Fe₂O₃ with a U, came out at 0.7 to 1.4 times their measured conductivities, but Cr₂O₃ at 3.4 times.", "The strongest bonds set the cubic forces' share, which says little of a loosely held atom.", "The carriers' medians are weighted by the heat that each mode carries, and that of the free path needn't be the product of the other two. These medians follow whichever modes still carry the heat, so more scattering can raise them.", "Branches are counted from the lowest at each wavevector.", "The phonons' mesh has 175 wavevectors, and a listed mode's share of the heat is that of all its equivalent wavevectors together. The modes nearest Γ also stand for the longer waves that the mesh misses, so their shares, and those of the lowest frequencies, depend on the mesh.", "Tunnelling between branches is in the conductivity, and is left out of the shares of the heat and of the medians.", "The 4f levels of Sm, which scatter phonons and hold heat in a real crystal, are left out.", "The heat capacity and the diffusivity too are the vibrations' alone.", "Wavevectors q are in the reciprocal axes of the conventional cell.", "The vibrations are calculated without spin–orbit coupling, which can shift them with such heavy atoms.", "Our tests of these vibrations against measurement had no crystal with a partly filled 4f shell in the core.", "The remaining notes are on the crystal's structure and ground state.", "Sm is calculated as trivalent, with its 4f electrons held in the core, so their moment and levels are left out. Its PAW file is pslibrary's, regenerated with an added f projector that was set by agreement with VASP.", "Sm's empty 4f level may really lie below the conduction band, and narrow the gap.", "A partly filled 5f shell has several states in r²SCAN, and a calculation can end in one that is up to 0.1 eV per atom above the lowest, with another gap and another ranking of the magnetic orders.", "The ground state's moments on uranium are the spins alone, without the orbital moments that spin–orbit coupling brings. The real moments on uranium, and their order, may be quite different, or they may vanish.", "r²SCAN puts the filled 5f levels of uranium too high and the empty ones too low, so the real gap may be much wider than r²SCAN's.", "The ground state's band edges weren't searched for again with spin–orbit coupling, so its gap with that may be too wide. The ground state's two gaps alone don't show whether spin–orbit coupling has inverted the bands.", "With spin–orbit coupling a gap in r²SCAN is usually too narrow, unless the bands are inverted, so it needn't be nearer the real one than the gap without.", "The ground state's values with spin–orbit coupling are our DFT code's without it, plus the changes that VASP finds in r²SCAN, since our DFT code can't add it with our PAW files that hold 4f electrons in the core.", "r²SCAN can choose the wrong magnetic order, or give one to a crystal that really has none."], "caution": "Some of these results are doubtful; see the notes after them.", "values": {"conductivity_W_per_m_K": 1.2, "conductivity_by_axis_W_per_m_K": {"a": 1.1, "b": 1.4, "c": 1.2}, "isotopically_pure_conductivity_W_per_m_K": 1.2, "conductivity_in_100_nm_grains_W_per_m_K": 1.0, "conductivity_by_axis_within_one_100_nm_grain_W_per_m_K": {"a": 0.91, "b": 1.1, "c": 1.0}, "frequency_below_which_heat_is_carried_in_100_nm_grains_cm-1": {"50%": 44, "90%": 117}, "percent_of_heat_by_the_lowest_three_branches_in_100_nm_grains": 64, "lattice_thermal_diffusivity_mm2_per_s": 0.68, "isochoric_heat_capacity_MJ_per_m3_K": 1.82, "heat_carriers": {"median_free_path_nm": 19, "median_speed_km_per_s": 2.3, "median_lifetime_ps": 7.0, "percent_of_heat_capacity_that_carries_half_the_heat": 0.5}, "frequency_below_which_heat_is_carried_cm-1": {"50%": 39, "90%": 102}, "percent_of_heat_by_frequency_cm-1": {"0 to 20": 10, "20 to 40": 42, "40 to 60": 26, "60 to 80": 5, "80 to 100": 6, "100 to 120": 3, "120 to 140": 2, "140 to 160": 0, "over 160": 5}, "percent_of_heat_by_branch": {"1": 24, "2": 23, "3": 24, "4": 4, "5": 3, "6": 1, "7 to 96": 21}, "modes_that_carry_the_most_heat": [{"branch": 3, "at": "q = (0, 1/5, 0)", "equivalent_wavevectors": 2, "frequency_cm-1": 39, "speed_km_per_s": 4.5, "lifetime_ps": 14, "percent_of_heat": 4.7}, {"branch": 3, "at": "q = (1/5, 0, 0)", "equivalent_wavevectors": 2, "frequency_cm-1": 23, "speed_km_per_s": 3.9, "lifetime_ps": 27, "percent_of_heat": 4.1}, {"branch": 3, "at": "q = (1/5, 0, 1/7)", "equivalent_wavevectors": 4, "frequency_cm-1": 36, "speed_km_per_s": 3.9, "lifetime_ps": 11, "percent_of_heat": 3.4}, {"branch": 2, "at": "q = (1/5, 1/5, 1/7)", "equivalent_wavevectors": 8, "frequency_cm-1": 30, "speed_km_per_s": 2.4, "lifetime_ps": 13, "percent_of_heat": 3.2}, {"branch": 3, "at": "q = (0, 0, 1/7)", "equivalent_wavevectors": 2, "frequency_cm-1": 28, "speed_km_per_s": 4.2, "lifetime_ps": 15, "percent_of_heat": 3.2}, {"branch": 3, "at": "q = (1/5, 1/5, 0)", "equivalent_wavevectors": 4, "frequency_cm-1": 46, "speed_km_per_s": 4.1, "lifetime_ps": 7.1, "percent_of_heat": 3.0}, {"branch": 3, "at": "q = (0, 1/5, 1/7)", "equivalent_wavevectors": 4, "frequency_cm-1": 47, "speed_km_per_s": 4.1, "lifetime_ps": 6.3, "percent_of_heat": 2.6}, {"branch": 1, "at": "q = (1/5, 0, 0)", "equivalent_wavevectors": 2, "frequency_cm-1": 14, "speed_km_per_s": 2.5, "lifetime_ps": 41, "percent_of_heat": 2.6}], "heat_capacity_weighted_anharmonic_linewidth_percent_of_frequency": 5.2, "cubic_forces_at_classical_thermal_displacements_percent_of_harmonic": 24, "four_phonon_percent_of_heat_carrying_phonons_scattering": 6, "tunnelling_percent_of_conductivity": 24}, "structure": {"cell": {"a": 11.834, "b": 8.061, "c": 7.486}, "sites": [["Sm", "8d", 0.1779, 0.0006, 0.0181], ["U", "4c", 0.4893, 0.25, 0.0749], ["S", "4c", 0.2153, 0.25, 0.2993], ["S", "4c", 0.3148, 0.25, 0.8272], ["S", "4c", 0.4995, 0.25, 0.4585], ["S", "8d", 0.0982, 0.0425, 0.6605]], "relaxed_in": "r²SCAN", "starting_structure": "a calculated one from the Materials Project"}, "ground_state": {"method": "r²SCAN", "program": "our DFT code", "energy_above_hull_meV_per_atom": 0, "magnetic_order_without_4f_moments": "ferromagnetic", "kind_of_order_is_decided_in_this_method": false}, "notes_on_the_results": {"notes": ["The conductivity would be 5% higher without four-phonon scattering, and unchanged in the relaxation-time approximation.", "Our own correction for the longest sound waves, which phono3py's mesh samples poorly, gives 14% of the conductivity.", "The grains' walls are taken to scatter every phonon. The conductivity in grains includes 0.30 W/(m K) of tunnelling, which was calculated again with the walls' scattering added to the modes' widths. The values by axis within one grain include tunnelling.", "Tunnelling isn't calculated again for the mean values without four-phonon scattering and with one isotope of each element, but is held at 0.30 W/(m K).", "By the fitted force constants, the lowest optical mode at Γ is 55 cm⁻¹, with 83% of its kinetic energy on U; and the lowest mode of the waves that double the cell, at q = (1/2, 0, 0), is 35 cm⁻¹, moving the atoms mostly along c, with 45% of its kinetic energy on Sm, 36% on U and 19% on S. Under 40 cm⁻¹ the fit can be off by tens of cm⁻¹, and can hide a weak instability. A mode can be low because its atoms are heavy, so these shares needn't show which atom is held most loosely.", "At 600 K its phonons are strongly damped. Heat then also shifts their frequencies, which is left out, and can change the value by a third or more.", "A separate calculation of its harmonic spectrum, by frozen waves, found no imaginary mode at its own wavevectors.", "The remaining notes are on the crystal's structure and ground state.", "The magnetic order is undecided, since the lowest states are too close to rank with confidence.", "The gap depends on the order: in r²SCAN and on the same k-points, another state, with opposed spins and no net moment, has a gap that is 0.10 eV wider."]}, "run_times": {"this_property": ["Drawing of randomly displaced supercells: 2 s on 4 vCPUs (AMD EPYC).", "Our DFT code, r²SCAN single point, 28 runs (spin-polarised): from 6.9 min (96 atoms, 12 k-points) to 52 min (128 atoms, 24 k-points) on 16 vCPUs (Intel Xeon), summing to 12 h.", "Our DFT code, r²SCAN single point, 20 runs (spin-polarised): from 11 min (160 atoms, 18 k-points) to 69 min (160 atoms, 24 k-points) on 32 vCPUs, summing to 10 h.", "Our DFT code, r²SCAN single point, unfinished, 2 runs (160 atoms, 20 k-points, spin-polarised): 5.0 h each on 32 vCPUs (Intel Xeon).", "phono3py and FourPhonon, phonon Boltzmann transport with three-phonon scattering and randomly sampled four-phonon processes, after a fit of force constants to given forces (32 atoms, 175 three-phonon q-points): 7.2 min on 16 vCPUs (AMD EPYC).", "Together these used 834 vCPU-hours."]}}